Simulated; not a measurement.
{"material": "amorphous SiO₂/largely crystalline HfO₂ with an oxide layer of 50% In and 50% Zr", "family": "dipole layers between amorphous silica and largely crystalline hafnia", "design": {"dopant": "Zr", "codopant": "In", "share": 50}, "added_cations_1e14_per_cm2": {"In": 3.63, "Zr": 3.63}, "method": "Learned potentials made this structure. NEP89 quenched the two films, and PET-MAD relaxed them, and then, with every mass set to 25 u, melted the middle of the stack at 5000 K, held it at 3200 K for 4.5 ps, cooled it to 1400 K in 9 ps and then to 100 K, and relaxed it. r²SCAN at 500 eV (PAW, Γ point, dipole correction) then relaxed it for up to 12 steps, towards 0.12 eV/Å. Atoms tagged 0 stayed where the potentials put them, and those tagged 2 moved as one body. The undoped stacks' and crystalline oxides' values were calculated beforehand in the DFT code, with the same PAW files. A threshold shift is the vacuum step of a blank, which is the same stack with a layer of HfO₂, less this stack's.", "check_against_measurements": "This method missed its check: for six elements, differences between mean shifts were 0.32 V off, where 0.25 was allowed and predicting no change gives 0.44. That supports a large change's direction, and not its size. The other quantities are unchecked. No measured shift was compared for In. No measured shift was compared for Zr.", "limits": "There is no silicon channel, gate metal or fixed charge, and the layer was put at the interface by hand. The potentials have no explicit long-range electrostatics. PET-MAD's energies favour large dipoles more than r²SCAN's do, so it probably exaggerates differences between layers. The slab's free faces can set its gap. The melt's height is fixed by an assumed volume for each oxide, which the added thickness mostly repeats.", "note": "This is one small glass. Its step scatters from glass to glass by 0.6 to 1.2 V, depending on the layer, so only the mean of many is a prediction. A state's shares are as the DFT code divides it among the atoms, and another division would give other shares.", "zero_of_the_shifts": "The blank only adds HfO₂ to HfO₂, which should shift nothing, yet its vacuum step lies 0.26 ± 0.05 V from that of the stack with no layer, for an unknown cause. So the zero of these shifts is unsure by about that much, and those from the blank were mostly more negative than the measured ones. This layer's mean shift is negative from the blank and positive from the stack with no layer, so the calculation doesn't show which way it moves a threshold.", "threshold_shift_of_all_cells_V": {"mean": -0.121, "standard_error": 0.066, "cells": 128, "mean_from_the_stack_with_no_layer": 0.144}, "r2SCAN": {"vacuum_step_hafnia_less_silica_eV": -1.669, "slab_gap_eV": 2.789, "highest_filled_state_shares": {"Si": 0.01, "O": 0.95, "Hf": 0.01, "In": 0.03, "Zr": 0.0}, "lowest_empty_state_shares": {"Si": 0.02, "O": 0.5, "Hf": 0.06, "In": 0.4, "Zr": 0.03}, "threshold_shift_V": -0.423, "largest_force_left_eV_per_angstrom": 0.101, "dopants": {"In": {"effective_coordination_number": 4.55, "oxygen_bond_angstrom": 2.131, "share_of_its_oxygens_on_Si": 0.14, "share_of_its_oxygens_on_Hf": 0.57}, "Zr": {"effective_coordination_number": 4.46, "oxygen_bond_angstrom": 2.02, "share_of_its_oxygens_on_Si": 0.56, "share_of_its_oxygens_on_Hf": 0.25}}, "Si_O_Si_bridges": 43, "oxygens_on_one_Si": 10, "O_O_bonds": 0}, "structure_from_the_learned_potentials": {"cell_angstrom": [10.5, 10.5, 29.0], "elements": "Si O Si Si Si O O O O Si O O Si O O O O O Si O O Si O O Si Si O Si O Si O O O O Si O O Si O Si O O O Si Si O Si Si Si O Si O O O Si O O O O O O O O Si O O O O O Si O O O Hf Hf Hf Hf Hf Hf O Hf O Hf O O O O O Hf Hf O O O O Hf O O O Hf O O O O O Hf O O O O Hf Hf Hf Hf O O O O O O O O Hf O Hf O O O Hf O O O O Hf O O O O Hf O Hf O O Hf O In In In Zr O Zr Zr O In O O O O O O O O O O O Zr O", "tags": "1111011000111011111000110010011000100100011110010011110001100100001101111212212111112121222112222111121212112122121122111121122111221122222212221111111111111111111111", "positions_angstrom": [[7.639, 8.409, 15.656], [8.306, 9.929, 15.403], [9.225, 8.288, 11.437], [2.283, 7.269, 9.636], [8.864, 7.868, 6.384], [10.31, 1.876, 11.802], [1.651, 5.964, 10.409], [5.533, 2.681, 6.721], [7.373, 4.471, 6.081], [2.384, 2.802, 8.937], [4.915, 1.39, 12.736], [1.705, 6.186, 13.29], [5.112, 5.31, 11.753], [10.433, 10.126, 8.612], [4.628, 10.266, 10.548], [8.805, 1.13, 9.847], [9.88, 7.514, 10.113], [3.314, 1.792, 9.751], [8.371, 7.386, 9.429], [9.747, 3.645, 5.432], [7.304, 3.575, 8.525], [9.928, 2.061, 5.812], [7.745, 8.335, 10.628], [2.487, 8.187, 11.05], [4.35, 5.27, 8.841], [6.373, 3.944, 7.231], [1.225, 8.572, 13.655], [0.784, 9.171, 7.6], [3.167, 4.187, 8.722], [1.957, 5.367, 11.915], [0.968, 4.1, 12.006], [6.188, 0.344, 5.702], [8.029, 0.079, 7.548], [1.421, 7.861, 8.285], [0.122, 3.224, 10.97], [2.064, 2.247, 7.473], [4.922, 0.519, 8.055], [4.559, 10.429, 12.156], [10.311, 8.581, 6.463], [8.949, 4.845, 6.214], [3.718, 6.763, 8.92], [10.432, 8.827, 17.814], [7.04, 8.464, 17.186], [8.516, 4.5, 9.082], [4.746, 1.044, 9.579], [1.906, 10.106, 6.916], [2.13, 1.106, 6.34], [9.221, 0.749, 11.379], [5.07, 1.144, 6.555], [5.334, 5.141, 7.572], [5.536, 7.958, 13.316], [9.327, 7.473, 12.808], [5.893, 2.005, 10.183], [7.846, 5.877, 9.577], [7.746, 10.481, 5.942], [3.649, 1.097, 5.756], [9.071, 6.394, 5.709], [5.278, 5.069, 10.167], [5.953, 4.222, 12.614], [9.815, 1.931, 7.441], [0.899, 1.515, 5.341], [5.69, 9.396, 12.662], [9.45, 4.824, 7.771], [9.256, 0.728, 8.38], [8.181, 7.773, 7.869], [7.981, 8.925, 5.502], [3.539, 5.057, 12.008], [9.23, 3.874, 10.401], [8.751, 1.072, 5.225], [2.484, 8.592, 12.676], [9.832, 9.78, 11.59], [0.975, 2.953, 9.65], [3.368, 6.22, 18.114], [6.964, 9.098, 23.346], [5.172, 7.359, 18.038], [8.714, 6.514, 22.247], [5.211, 1.263, 22.245], [3.433, 4.879, 19.649], [5.211, 6.512, 22.248], [3.836, 7.827, 13.58], [6.944, 4.87, 19.677], [3.079, 10.101, 12.699], [8.716, 2.301, 18.5], [7.282, 4.812, 15.717], [1.71, 10.393, 23.716], [8.749, 3.751, 19.949], [10.466, 5.106, 21.768], [10.405, 6.225, 18.131], [10.463, 9.101, 23.347], [1.711, 6.513, 22.252], [10.459, 10.355, 21.763], [8.657, 0.973, 20.128], [5.274, 2.311, 16.358], [3.46, 10.35, 21.761], [10.463, 3.849, 23.349], [6.963, 2.376, 21.957], [1.71, 2.699, 23.772], [5.152, 6.269, 20.033], [8.718, 7.373, 18.214], [4.765, 7.062, 16.116], [8.727, 6.282, 20.07], [8.714, 7.95, 23.774], [3.726, 4.623, 14.896], [5.211, 10.391, 23.717], [6.921, 10.172, 19.656], [10.463, 7.631, 21.957], [5.298, 8.963, 19.4], [6.951, 6.243, 18.195], [8.71, 10.392, 23.721], [3.449, 10.004, 19.59], [8.713, 1.263, 22.246], [3.463, 9.099, 23.345], [10.429, 9.984, 19.662], [1.712, 7.953, 23.775], [3.28, 8.809, 17.792], [3.511, 0.923, 18.166], [6.964, 10.349, 21.761], [3.461, 7.625, 21.959], [6.986, 0.856, 18.056], [1.735, 0.947, 20.073], [6.686, 7.87, 14.458], [5.181, 2.34, 18.408], [10.462, 2.383, 21.954], [1.701, 2.265, 18.489], [1.688, 3.685, 19.957], [6.963, 7.626, 21.958], [8.709, 5.141, 23.718], [1.652, 7.44, 18.194], [8.578, 8.933, 19.565], [10.384, 0.915, 18.283], [5.212, 2.699, 23.771], [3.458, 5.098, 21.765], [10.472, 4.862, 19.654], [6.992, 3.397, 18.222], [6.96, 5.1, 21.763], [3.461, 2.376, 21.958], [5.21, 5.14, 23.721], [3.461, 3.847, 23.348], [8.714, 2.7, 23.774], [1.709, 1.265, 22.243], [5.177, 3.754, 19.897], [5.212, 7.95, 23.772], [6.962, 3.847, 23.346], [1.712, 5.142, 23.728], [3.431, 10.455, 16.219], [10.154, 0.045, 16.338], [5.568, 3.896, 15.016], [8.662, 3.687, 15.15], [7.151, 2.54, 14.216], [10.483, 6.924, 14.381], [3.202, 6.438, 15.14], [5.685, 6.732, 12.275], [6.772, 0.939, 15.744], [10.496, 3.416, 18.096], [8.862, 1.984, 16.348], [8.97, 7.466, 15.867], [3.383, 3.412, 18.136], [1.488, 7.018, 16.056], [1.564, 0.783, 16.244], [7.91, 0.967, 12.245], [1.679, 6.25, 20.041], [5.228, 10.072, 15.498], [1.671, 8.903, 19.755], [5.23, 0.966, 20.094], [6.479, 2.31, 12.068], [9.97, 4.99, 14.515]]}, "structure_after_r2SCAN": {"cell_angstrom": [10.5, 10.5, 29.0], "elements": "Si O Si Si Si O O O O Si O O Si O O O O O Si O O Si O O Si Si O Si O Si O O O O Si O O Si O Si O O O Si Si O Si Si Si O Si O O O Si O O O O O O O O Si O O O O O Si O O O Hf Hf Hf Hf Hf Hf O Hf O Hf O O O O O Hf Hf O O O O Hf O O O Hf O O O O O Hf O O O O Hf Hf Hf Hf O O O O O O O O Hf O Hf O O O Hf O O O O Hf O O O O Hf O Hf O O Hf O In In In Zr O Zr Zr O In O O O O O O O O O O O Zr O", "tags": "1111011000111011111000110010011000100100011110010011110001100100001101111212212111112121222112222111121212112122121122111121122111221122222212221111111111111111111111", "positions_angstrom": [[7.37, 8.344, 15.44], [8.008, 9.837, 15.104], [9.069, 8.344, 11.399], [2.258, 7.258, 9.602], [8.864, 7.868, 6.384], [10.21, 1.882, 11.83], [1.562, 5.955, 10.317], [5.533, 2.681, 6.721], [7.373, 4.471, 6.081], [2.384, 2.802, 8.937], [4.784, 1.396, 12.649], [1.533, 6.219, 13.16], [4.968, 5.305, 11.696], [10.433, 10.126, 8.612], [4.484, 10.24, 10.506], [8.781, 1.16, 9.827], [9.793, 7.543, 10.135], [3.299, 1.801, 9.762], [8.307, 7.392, 9.418], [9.747, 3.645, 5.432], [7.304, 3.575, 8.525], [9.928, 2.061, 5.812], [7.628, 8.382, 10.542], [2.394, 8.182, 11.0], [4.35, 5.27, 8.841], [6.373, 3.944, 7.231], [0.991, 8.596, 13.546], [0.784, 9.171, 7.6], [3.167, 4.187, 8.722], [1.834, 5.365, 11.824], [0.889, 4.086, 11.971], [6.188, 0.344, 5.702], [8.029, 0.079, 7.548], [1.421, 7.861, 8.285], [0.072, 3.185, 10.946], [2.064, 2.247, 7.473], [4.922, 0.519, 8.055], [4.38, 10.432, 12.106], [10.311, 8.581, 6.463], [8.949, 4.845, 6.214], [3.718, 6.763, 8.92], [10.091, 8.761, 17.49], [6.743, 8.453, 16.962], [8.503, 4.51, 9.069], [4.702, 1.018, 9.561], [1.906, 10.106, 6.916], [2.13, 1.106, 6.34], [9.118, 0.777, 11.369], [5.07, 1.144, 6.555], [5.334, 5.141, 7.572], [5.264, 7.938, 13.22], [9.05, 7.517, 12.756], [5.869, 1.959, 10.127], [7.812, 5.875, 9.574], [7.746, 10.481, 5.942], [3.649, 1.097, 5.756], [9.071, 6.394, 5.709], [5.265, 4.997, 10.15], [5.781, 4.25, 12.612], [9.815, 1.931, 7.441], [0.899, 1.515, 5.341], [5.491, 9.38, 12.601], [9.45, 4.824, 7.771], [9.256, 0.728, 8.38], [8.181, 7.773, 7.869], [7.981, 8.925, 5.502], [3.403, 5.026, 11.908], [9.205, 3.875, 10.382], [8.751, 1.072, 5.225], [2.293, 8.584, 12.62], [9.714, 9.808, 11.582], [0.966, 2.897, 9.66], [2.968, 6.095, 17.656], [6.556, 8.974, 22.955], [4.795, 7.258, 17.744], [8.306, 6.39, 21.856], [4.803, 1.138, 21.854], [3.021, 4.755, 19.24], [4.804, 6.387, 21.857], [3.593, 7.796, 13.515], [6.558, 4.746, 19.295], [2.901, 10.103, 12.666], [8.314, 2.173, 18.151], [7.061, 4.82, 15.493], [1.303, 10.269, 23.325], [8.361, 3.628, 19.578], [10.059, 4.981, 21.377], [10.035, 6.139, 17.798], [10.055, 8.977, 22.956], [1.304, 6.388, 21.861], [10.051, 10.23, 21.372], [8.253, 0.855, 19.752], [4.912, 2.21, 15.995], [3.052, 10.226, 21.37], [10.055, 3.724, 22.958], [6.556, 2.251, 21.566], [1.302, 2.575, 23.381], [4.715, 6.156, 19.633], [8.35, 7.279, 17.919], [4.608, 6.881, 15.821], [8.337, 6.145, 19.711], [8.306, 7.826, 23.383], [3.402, 4.495, 14.736], [4.804, 10.267, 23.326], [6.549, 10.037, 19.262], [10.056, 7.507, 21.566], [4.907, 8.859, 19.082], [6.578, 6.169, 17.876], [8.302, 10.267, 23.33], [3.075, 9.915, 19.221], [8.306, 1.139, 21.856], [3.055, 8.974, 22.954], [10.065, 9.895, 19.301], [1.304, 7.828, 23.384], [2.921, 8.702, 17.429], [3.146, 0.82, 17.794], [6.556, 10.224, 21.37], [3.054, 7.5, 21.568], [6.603, 0.763, 17.692], [1.351, 0.85, 19.67], [6.446, 7.747, 14.285], [4.789, 2.227, 18.038], [10.054, 2.258, 21.563], [1.306, 2.146, 18.048], [1.277, 3.567, 19.533], [6.556, 7.501, 21.567], [8.302, 5.016, 23.328], [1.266, 7.367, 17.886], [8.23, 8.825, 19.27], [10.0, 0.832, 17.936], [4.805, 2.575, 23.38], [3.051, 4.974, 21.374], [10.077, 4.736, 19.266], [6.61, 3.302, 17.84], [6.552, 4.975, 21.372], [3.054, 2.252, 21.567], [4.802, 5.016, 23.33], [3.053, 3.723, 22.958], [8.306, 2.575, 23.383], [1.302, 1.14, 21.852], [4.776, 3.652, 19.506], [4.805, 7.826, 23.381], [6.555, 3.722, 22.956], [1.304, 5.018, 23.337], [3.083, 10.424, 15.829], [9.843, -0.003, 15.962], [5.321, 3.911, 14.845], [8.458, 3.674, 15.029], [6.957, 2.536, 14.077], [10.238, 6.869, 14.236], [2.926, 6.298, 15.057], [5.438, 6.774, 12.117], [6.446, 0.852, 15.403], [10.073, 3.342, 17.658], [8.531, 1.831, 16.043], [8.666, 7.374, 15.682], [2.992, 3.304, 17.74], [1.144, 6.973, 15.815], [1.235, 0.792, 15.961], [7.775, 0.971, 12.188], [1.314, 6.13, 19.664], [4.903, 9.968, 15.23], [1.308, 8.808, 19.432], [4.849, 0.857, 19.711], [6.359, 2.341, 12.004], [9.76, 4.936, 14.295]]}, "run_times": ["melt and quench of 2 cells with the learned potential PET-MAD, 64 runs (166 atoms): 2,356 to 4,833 s each on 4 vCPUs (AMD EPYC, Intel Xeon).", "r²SCAN relaxation, 128 runs (166 atoms): 92 to 1,070 s each on 16 vCPUs (AMD EPYC, Intel Xeon).", "HSE06 single point, 4 runs (166 atoms): 469 to 972 s each on 16 vCPUs (AMD EPYC, Intel Xeon)."]}